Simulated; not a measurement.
{"material": "amorphous Si₅₈Zn₃₃Sr₉ oxide", "nominal_atomic_percent": {"O": 61.24, "Si": 22.48, "Sr": 3.49, "Zn": 12.79}, "how_its_cells_were_made": "The learned potential PET-MAD-S 1.6 cooled 6 melts of about 100 atoms (starting temperature 3600 to 4300 K) at 79 to 95 K/ps, with its pressure corrected to DFT's, to 45% of their starting temperature, and then to 300 K in a few ps. VASP, in r²SCAN+rVV10 without spin, then relaxed each glass's atoms and volume at 0 K. Springs kept the hot anions from pairing. So fast a quench leaves more disorder than a real glass has, and the composition may really crystallise or unmix.", "cell": "Number 5 of 6. One cell's values scatter about the glass's.", "atoms_in_the_cell": {"O": 60, "Si": 22, "Sr": 3, "Zn": 13}, "structure": {"method": "A learned potential's quench, last relaxed in r²SCAN+rVV10 by our DFT code.", "cubic_cell_side_angstrom": 11.134, "positions_angstrom": {"O": [[10.63, 9.46, 7.32], [4.64, 5.48, 10.83], [0.17, 1.18, 9.93], [4.41, 9.27, 3.43], [2.31, 4.99, 2.88], [6.74, 9.73, 2.46], [8.54, 8.06, 4.32], [1.57, 3.11, 4.63], [5.69, 1.62, 10.06], [1.2, 8.52, 8.99], [4.18, 6.99, 1.9], [5.52, 4.33, 3.16], [2.86, 9.06, 10.78], [10.7, 4.23, 7.31], [3.02, 7.36, 4.34], [8.05, 4.99, 3.38], [3.83, 2.3, 3.55], [1.57, 0.88, 3.22], [5.31, 11.09, 7.38], [6.36, 9.13, 5.11], [6.24, 6.83, 3.8], [1.34, 10.85, 0.94], [2.68, 0.87, 5.55], [3.88, 9.03, 8.35], [1.33, 2.33, 0.95], [10.28, 9.85, 10.56], [5.67, 7.95, 11.13], [2.34, 8.8, 2.18], [1.89, 2.5, 7.39], [6.87, 6.85, 6.25], [9.5, 5.65, 5.49], [8.68, 8.06, 0.58], [10.73, 6.81, 7.62], [8.03, 1.1, 0.19], [5.69, 5.93, 8.46], [1.81, 10.98, 7.71], [3.48, 4.47, 8.52], [2.82, 1.77, 9.99], [3.77, 4.35, 5.13], [10.52, 5.71, 2.92], [6.54, 10.28, 10.27], [7.36, 1.99, 3.07], [6.55, 5.91, 1.4], [10.38, 1.07, 1.9], [0.45, 8.09, 4.47], [5.87, 2.64, 5.21], [1.0, 3.79, 10.05], [9.92, 3.41, 4.15], [1.75, 7.96, 6.63], [4.0, 10.78, 1.13], [0.18, 7.54, 0.71], [3.12, 6.81, 9.36], [8.4, 5.71, 7.95], [0.02, 1.08, 6.04], [5.61, 0.32, 4.18], [1.45, 5.64, 5.37], [10.15, 9.32, 2.17], [7.16, 8.12, 8.5], [7.92, 0.78, 5.39], [7.88, 0.79, 8.68]], "Si": [[4.26, 5.65, 9.24], [5.24, 6.59, 0.73], [2.62, 9.88, 0.99], [1.62, 7.26, 5.17], [9.81, 5.57, 7.09], [2.45, 1.78, 4.21], [6.78, 1.44, 4.43], [1.33, 2.25, 10.39], [7.09, 7.68, 4.91], [0.43, 8.19, 7.58], [5.81, 9.92, 3.8], [7.08, 0.75, 10.09], [10.22, 8.73, 0.6], [0.85, 1.02, 1.78], [4.79, 3.43, 4.26], [7.03, 6.63, 7.83], [1.47, 1.11, 6.75], [2.79, 8.37, 9.34], [3.52, 8.01, 2.97], [2.28, 4.62, 4.4], [9.56, 5.01, 3.98], [6.61, 5.49, 2.96]], "Sr": [[1.0, 5.18, 0.97], [10.09, 10.1, 5.0], [4.35, 2.32, 8.04]], "Zn": [[9.16, 2.16, 2.84], [5.75, 9.57, 8.55], [9.79, 0.59, 11.07], [11.06, 7.57, 2.73], [7.15, 0.44, 7.04], [10.81, 2.97, 5.81], [8.31, 8.62, 2.46], [1.45, 4.17, 8.22], [0.22, 10.54, 8.97], [5.67, 9.76, 0.83], [3.54, 10.43, 7.07], [7.5, 8.38, 10.35], [4.2, 1.13, 11.07]]}}, "density": {"method": "The volume that VASP's r²SCAN+rVV10 gave after the learned potential's quench.", "known_error": "It was 4% from the measured density (root mean square) in 45 oxide glasses and dense films.", "g_per_cm3": 3.24}, "thermal_conductivity": {"method": "Calculated by the harmonic theory of Allen and Feldman, in r²SCAN+rVV10 without spin, by our plane-wave PAW DFT code. That relaxed the cell's atoms again at its volume, to 0.003 eV/Å, and found its force constants by perturbation theory, at 500 eV and Γ. They were interpolated to 4×4×4 wavevectors, with the long-ranged forces of the Born charges. A mode's diffusivity sums its couplings to the others by the heat flux, and we gave that sum's delta function a Gaussian's standard deviation of 1.3 meV, which is four spacings of the lower half of the modes. The modes have Bose–Einstein statistics, and the structure is frozen at every temperature. Anharmonicity, the long free paths of sound waves, any electrons' heat and a film's interfaces are left out.", "known_error": "It usually reads low, and it failed its check on films. For about 55 bulk oxide glasses at room temperature, it gave a median 0.8 of the measured value, and 0.65 to 1.1 for eight in ten. About a quarter of those were measured as diffusivities, which we multiplied by our own heat capacities. For 19 oxide and nitride films the median was 0.8 too, but that range was 0.5 to 1.6, and it predicted the changes between one laboratory's films no better than assuming none. In–Zn and In–Ga–Zn oxides read 0.45 to 0.75, and no oxide of Hf or Zr could be checked. Other temperatures are nearly unchecked, and the cold values can be much lower still, as Si₃N₄'s was at 100 K.", "at_300_k_w_per_m_k": 0.638, "along_x_y_and_z_at_300_k_w_per_m_k": [0.636, 0.602, 0.675], "by_temperature_w_per_m_k": {"100 K": 0.358, "150 K": 0.469, "200 K": 0.544, "250 K": 0.597, "300 K": 0.638, "400 K": 0.693, "500 K": 0.728, "600 K": 0.751}}, "dielectric_response": {"method": "Perturbation theory in r²SCAN+rVV10 by our DFT code, on a shifted 2×2×2 mesh, with the ions' part from the harmonic modes at Γ. One soft mode can dominate that part in a cell.", "known_error": "These weren't themselves checked against measurements. In 356 oxide cells both constants were a median 2% above those of a method in VASP, whose static constant erred by about 25% against measured oxides. That one was 1.6 to 1.8 times too high for five of nine films with much La or Zr, and only 0.4 to 0.6 of the four highest measured constants, those of Nb₂O₅, SrTa₂O₆, LaLuO₃ and a bismuth borate.", "electronic_dielectric_constant": 2.58, "static_dielectric_constant": 6.44, "mean_born_charges_e": {"O": -1.7, "Si": 3.15, "Sr": 2.47, "Zn": 1.94}}, "run_times": ["r²SCAN+rVV10 relaxation, perturbation theory with a field and Allen–Feldman sums in our DFT code (98 atoms): 436 s on 16 vCPUs (AMD EPYC)."]}